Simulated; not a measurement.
{"formula": "La3Zn4Ge4", "space_group": "Immm", "property": "optical response and colour of a metal", "method": {"name": "r²SCAN", "program": "dft", "known_error": "In our tests on 21 metals, its reflectance near 633 nm missed the measured one by 4 percentage points in the median, but by 19 to 28 in copper, TiN and AuAl₂, and in an earlier test by 38 in VN."}, "notes": ["The spectrum is that of independent particles, without local fields or spin–orbit coupling. The free electrons' damping isn't calculated, but taken as 0.1 eV. The transitions between bands are smeared by 0.1 eV, and their lifetimes, which would smooth peaks and dips, are left out.", "A reflectance is a flat surface's at normal incidence, and the colour is that of its mirror reflection in daylight. They and ε are means over polarisations. The film is free-standing and has that mean ε, and the sunlight is AM1.5G. The sphere is far smaller than the wavelength, and a value for a range is a mean over photon energy. The dip is the lowest clear local minimum from 390 to 750 nm, and its place is only rough.", "r²SCAN misplaces the f levels of La, so the transitions from or to them are unreliable.", "The lowest plasmon is taken as the first energy at which ε₁ rises through zero with an ε₂ under 2, or under 5 if that zero is sharp. The strongest peak of energy loss can lie far higher. Over 8 eV ε₁ often grazes zero, so the plasmon can be many eV wide, and another zero could have counted. Its energy hasn't been tested against measurement."], "values": {"unscreened_plasma_energy_of_free_electrons_eV": 2.97, "least_unscreened_plasma_energy_over_polarisations_eV": 2.83, "polarisation_of_plasmon_and_onset": "none, as they are those of the mean ε", "lowest_plasmon_eV": 13.89, "interband_onset_eV": null, "reflectance_percent": {"450 nm": 50, "550 nm": 49, "633 nm": 49, "650 nm": 49}, "permittivity_at_633_nm": {"ε1": 7.5, "ε2": 20}, "dip_in_reflectance": {"wavelength_nm": 560, "reflectance_percent": 49}, "interband_ε2": {"0.5 eV": 24, "0.75 eV": 23, "1 eV": 27, "1.25 eV": 25, "1.5 eV": 21, "2 eV": 20, "3 eV": 18, "5 eV": 7.9}, "colour_CIELAB": {"L*": 76, "a*": 0, "b*": -1, "C*": 1}, "sunlight_absorbed_by_an_opaque_piece_percent": 49, "daylight_through_a_10_nm_film_percent": 22, "width_of_hyperbolic_range_eV": 0.0, "absorption_of_a_small_sphere_in_water_um2_per_um3": {"400 to 700 nm": 11, "700 to 1350 nm": 5.0}, "mean_interband_ε2_from_800_to_2500_nm": 24}, "structure": {"cell": {"a": 4.293, "b": 4.342, "c": 25.183}, "sites": [["La", "2a", 0, 0, 0], ["La", "4j", 0.5, 0, 0.146], ["Zn", "4i", 0, 0, 0.25], ["Zn", "4j", 0.5, 0, 0.4048], ["Ge", "4i", 0, 0, 0.4505], ["Ge", "4j", 0.5, 0, 0.3074]], "relaxed_in": "r²SCAN", "starting_structure": "a calculated one from the Open Quantum Materials Database"}, "ground_state": {"method": "r²SCAN", "program": "dft", "energy_above_hull_meV_per_atom": 0, "magnetic_order": "none"}, "notes_on_the_results": {"notes": ["The free electrons' plasma energy is 2.97 eV (3.0 along a, 2.8 along b and 3.0 along c). The mean ε₁ first rises through zero at 0.56 eV, but with an ε₂ of 27 that is too damped to count as a plasmon. The lowest zero that is sharp, or has little loss, is the plasmon at 13.89 eV.", "Up to 8 eV, the mean ε₂ of the transitions between bands has a local peak of 27 at 1.0 eV. It is already over 1 at 0.3 eV, the lowest energy that is looked at, so no onset is given. A clear window, in which it stays under 1 just above the plasmon, is looked for only where the plasmon lies under 5 eV.", "At 633 nm, depending on the polarisation, it reflects 49% along a, 45% along b and 54% along c, a contrast of 9 points.", "The absorption of a small sphere of it in water has no strong, clear peak between 0.5 and 5 eV, but rises to 67 μm² per μm³ by 5 eV. The sphere's plasmon needs ε₁ near −3.5 and a small ε₂.", "From 2.60 eV to 3.54 eV, ε₁ is negative for one polarisation and positive for another, and that is the widest of several such stretches. But to count as hyperbolic it has to be larger in size than ε₂ in both, and no such range is 0.05 eV wide. Within that stretch it comes nearest at 3.29 eV, where ε is −1.6 + 19i along a, 1.3 + 16i along b and −0.55 + 16i along c."]}, "run_times": {"this_property": ["r²SCAN single point with independent-particle optics (11 atoms, 240 k-points, 173 bands, k·p interpolation between the k-points): 3.0 min on 4 vCPUs (AMD EPYC)."]}}